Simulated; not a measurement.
{"formula": "Li3Rh2IrO6", "space_group": "C2/m", "property": "relaxed structure and formation energy", "method": {"name": "r²SCAN", "program": "dft", "known_error": "On oxides and halides in our tests, it missed measured formation enthalpies by 0.07 eV per atom and volumes by 1% on average. Its competing phases and elements may have used any of our builds. Put on one zero, their energies agreed within 0.13 meV per atom in nine of ten, but about one magnetic run in fifty ended in another state."}, "notes": ["A learned potential took the relaxation's first steps, and DFT finished it. No distortion of lower symmetry was looked for, except any that an order of spins or orbitals brings, so the crystal may be unstable against one.", "The values with spin–orbit coupling rest on a further run, with no atom moved. All the others leave it out.", "The hull is built from a list of measured and predicted phases of these elements, in the same method. Most of those were relaxed by a learned potential and then loosely by DFT, which in a few left the potential's cell as it was.", "In our tests the cohesive energies of 22 transition metals missed by 0.4 eV per atom on average, and a compound carries its elements' errors in proportion.", "A label such as Li1 counts that element's sites, in the structure's order.", "The formation energy is relative to bcc Li, fcc Rh, fcc Ir and O₂ molecules.", "Our list of phases has no other structure of this formula, so none was compared.", "In our tests on compounds of Rh, Ir, Pd, Pt or Au with oxygen or a halogen, the gap in r²SCAN was typically 30 to 50% narrower than HSE06's, which may itself be too wide.", "With spin–orbit coupling a gap in r²SCAN is usually too narrow, so it needn't be nearer the real one than the gap without."], "structure": {"cell": {"a": 5.327, "b": 9.226, "c": 4.982, "beta": 110.89}, "sites": [["Li", "2a", 0, 0, 0], ["Li", "4g", 0, 0.3333, 0], ["Rh", "4h", 0, 0.1667, 0.5], ["Ir", "2d", 0, 0.5, 0.5], ["O", "4i", 0.2415, 0, 0.7278], ["O", "8j", 0.2432, 0.3328, 0.7278]], "relaxed_in": "r²SCAN", "before_relaxation": {"source": "a calculated one from the Alexandria database", "space_group": "C2/m", "cell": {"a": 5.422, "b": 9.39, "c": 5.024, "beta": 111.11}, "sites": [["Li", "2a", 0, 0, 0], ["Li", "4g", 0, 0.3332, 0], ["Rh", "4h", 0, 0.1667, 0.5], ["Ir", "2d", 0, 0.5, 0.5], ["O", "4i", 0.2423, 0, 0.7249], ["O", "8j", 0.2416, 0.3336, 0.7254]]}}, "values": {"formation_energy_eV_per_atom": -1.346, "energy_above_hull_meV_per_atom": 53, "cohesive_energy_eV_per_atom": 4.66, "band_gap_eV": 1.6, "gap_is_direct": false, "least_direct_gap_eV": 1.65, "density_g_per_cm3": 7.47, "volume_Å3_per_atom": 9.53, "magnetic_order": "none", "formation_energy_with_spin_orbit_eV_per_atom": -1.353, "band_gap_with_spin_orbit_eV": 1.43, "least_direct_gap_with_spin_orbit_eV": 1.47, "dimensions_of_bonding": 3, "is_polar": false, "nearest_neighbours_Å": {"Ir–O": 2.07, "Rh–O": 2.07, "Li–O": 2.18}, "neighbours": {"Li1": "6 O at 2.18 Å [LiO₆ octahedron]", "Li2": "6 O at 2.18 Å [LiO₆ octahedron]", "Rh": "6 O at 2.07 Å [RhO₆ octahedron, angles 84 to 96°]", "Ir": "6 O at 2.07 Å [IrO₆ octahedron, angles 84 to 96°]", "O1": "2 Rh at 2.07 Å, 1 Ir at 2.07 Å and 3 Li at 2.18 Å", "O2": "2 Rh at 2.07 Å, 1 Ir at 2.07 Å and 3 Li at 2.18 Å"}, "shortest_distances_of_other_pairs_Å": {"Li–Rh": 2.93, "Li–Ir": 2.93, "Li–Li": 3.08, "Rh–Ir": 3.08, "Rh–Rh": 3.08}, "lowest_mixture_of_other_formulas": [{"formula": "LiRhO2", "space_group": "R-3m", "share_of_atoms": 0.667, "formation_energy_eV_per_atom": -1.425, "structure_is_from": "the Materials Project"}, {"formula": "Li2IrO3", "space_group": "C2/m", "share_of_atoms": 0.25, "formation_energy_eV_per_atom": -1.557, "structure_is_by_analogy": true}, {"formula": "IrO2", "space_group": "P4_2/mnm", "share_of_atoms": 0.062, "formation_energy_eV_per_atom": -0.949, "structure_is_from": "the Materials Project"}, {"formula": "Ir", "share_of_atoms": 0.021}], "energy_above_that_mixture_meV_per_atom": 53}, "notes_on_the_results": {"notes": ["Through its 6 O, each Li shares edges with 6 Li, 4 Rh and 2 Ir, and corners with 4 Rh and 2 Ir. Through its 6 O, Rh shares edges with 6 Li, 3 Rh and 3 Ir, and corners with 6 Li. Through its 6 O, Ir shares edges with 6 Li and 6 Rh, and corners with 6 Li.", "No moments survive from a start with parallel spins.", "The band gap is indirect, from a point near k = (0.23, 0.82, 0.1) to a point near k = (0.21, 1, 0.3). At their nearest, the two edges' k-points lie 0.29 Å⁻¹ apart. The least direct gap lies at a point near k = (0.24, 1, 0.26). Here k is in the reciprocal axes of the conventional cell."]}, "run_times": {"relaxation_and_ground_state": ["The learned potential PET-MAD, first guess at the structure, which DFT may not use (12 atoms): 14 s on 4 vCPUs (AMD EPYC).", "r²SCAN single point, 3 runs (12 atoms): from 5 s (60 k-points) to 18 s (336 k-points) on 4 vCPUs (Intel Xeon), summing to 39 s.", "r²SCAN relaxation (12 atoms, 100 k-points, 6 steps): 17 s on 4 vCPUs (Intel Xeon).", "r²SCAN single point with band energies (12 atoms, 100 k-points, bands at 188 k-points): 13 s on 16 vCPUs (Intel Xeon).", "r²SCAN single point with band energies, 2 runs (12 atoms, 100 k-points): 7 s (bands at 37 k-points) and 7 s (bands at 10 k-points) on 4 vCPUs (Intel Xeon).", "r²SCAN+SOC single point with band energies, 2 runs (12 atoms, 60 k-points): 8 s (bands at 14 k-points) and 16 s (with a search for the band edges over many further k-points) on 16 vCPUs (Intel Xeon).", "Together these used 15 vCPU-minutes."]}}